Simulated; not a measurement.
{"formula": "Zr3Fe8Al", "space_group": "R3m", "property": "magnetic ground state among collinear orders", "method": {"name": "r²SCAN", "program": "dft", "known_error": "On metals of V to Ni other than oxides and halides in our tests, it told rightly whether a magnet has a net moment or is an antiferromagnet in 82 of 96, made strong magnets' net moments 14% too large on average, and gave moments to 13 of 22 that have no magnetic order. Its competing phases and elements may have used any of our builds. Put on one zero, their energies agreed within 0.13 meV per atom in nine of ten, but about one magnetic run in fifty ended in another state."}, "notes": ["The moments are spins alone, and a site's is that within a sphere whose radius is about 0.4 of its atom's shortest bond.", "A label such as Zr1 counts that element's sites, in the structure's order.", "The polarisation is averaged over about 0.1 eV.", "Moments that are too large can reverse the polarisation's sign, as they do in iron.", "r²SCAN puts the magnetic metals Cr, Fe and Co too low in energy beside many of their compounds, so one that has been made can seem unstable, most of all where that element is among its competing phases.", "In our tests r²SCAN made most magnetic metals' net moments too large, a few by over half. A weak moment can be several times too large, and even a large one may not be real."], "caution": "Some of these results are doubtful; see the notes after them.", "values": {"magnetic_order": "ferrimagnetic", "kind_of_order_is_decided_in_this_method": true, "net_moment_μB_per_formula_unit": 14.93, "magnetisation_T": 1.01, "site_moments_μB": {"Zr1": -0.68, "Zr2": -0.72, "Zr3": -0.64, "Fe1": 2.4, "Fe2": 2.5, "Fe3": 2.47, "Fe4": 2.42, "Al": -0.14}, "spin_polarisation_at_fermi_level_percent": 11, "list_of_orders": [{"order": "parallel spins on Fe1, Fe2, Fe3 and Fe4 with Zr1, Zr2 and Zr3 opposed", "energy_meV_per_magnetic_atom": 0}, {"order": "spins opposed in all of the Fe1–Fe4 pairs at 2.44 Å, none of the Fe1–Fe3 pairs at 2.47 Å, none of the Fe2–Fe3 pairs at 2.49 Å and none of the Fe2–Fe4 pairs at 2.50 Å", "energy_meV_per_magnetic_atom": 32}, {"order": "spins opposed in none of the Fe1–Fe4 pairs at 2.44 Å, all of the Fe1–Fe3 pairs at 2.47 Å, none of the Fe2–Fe3 pairs at 2.49 Å and none of the Fe2–Fe4 pairs at 2.50 Å", "energy_meV_per_magnetic_atom": 62}]}, "structure": {"cell": {"a": 4.952, "c": 24.259}, "sites": [["Zr", "3a", 0, 0, 0], ["Zr", "3a", 0, 0, 0.1276], ["Zr", "3a", 0, 0, 0.5064], ["Fe", "3a", 0, 0, 0.3146], ["Fe", "3a", 0, 0, 0.8149], ["Fe", "9b", 0.1672, 0.8328, 0.3973], ["Fe", "9b", 0.1673, 0.8327, 0.8994], ["Al", "3a", 0, 0, 0.6291]], "relaxed_in": "r²SCAN", "starting_structure": "a calculated one from the Materials Project"}, "ground_state": {"method": "r²SCAN", "program": "dft", "energy_above_hull_meV_per_atom": 13}, "notes_on_the_results": {"notes": ["By their coarse meshes of k-points, the list's energies can be several meV off.", "Learned potentials relaxed some other structures of this formula and put them higher, and DFT didn't calculate them, so one may still be lower.", "This is the lowest state found from 28 collinear starts. The list's distances and energies, per Fe, are from rougher runs with fewer k-points, on the structure relaxed from parallel spins. With the two compared states relaxed and with the full k-points, the best other state whose large spins aren't parallel lies 27 meV per Fe higher. The best other state turns over less often than the simplest orders do, as with two layers up and two down, or unevenly, as with one spin in four. Against parallel spins, the lowest of the simplest lies at +95 meV per Fe with the full k-points. The list leaves out further states, from +79 up."]}}